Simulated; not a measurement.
{"title": "Selective deposition: binding and first reactions of MoCp₂H₂ [bis(cyclopentadienyl)dihydridomolybdenum] on amorphous Si₃N₄ with 4.3 NH₂ and 4.3 NH per nm²", "notation": "A star marks what is bound to the surface. Cp is cyclopentadienyl.", "series": [{"series": "Selective deposition: MoCp₂H₂ [bis(cyclopentadienyl)dihydridomolybdenum] on each surface", "what_changes": "the surface"}, {"series": "Selective deposition: each precursor on amorphous Si₃N₄ with 4.3 NH₂ and 4.3 NH per nm²", "what_changes": "the precursor"}], "method": {"slab": "The slab was cut from a glass that learned NEP potentials quenched from the melt, and that r²SCAN+rVV10 relaxed to zero stress. Its lower part is held, and the cut bonds there are capped with H. The learned PET-MAD-S 1.6 annealed both the glass and the slab's top, and r²SCAN+rVV10 then chose among several forms. For this record DFT relaxed all but the 39 held atoms of the slab's 105 (Si₃₁N₄₆H₂₈), in a periodic cell of 10.73 by 10.87 Å at 87° (1.16 nm²) that is 30 Å high.", "dft": "Plane-wave PAW DFT, with a cutoff of 510 eV (around which the plane waves fade out), the Γ point alone, Gaussian smearing of 0.01 eV and a dipole correction. Each gas is one molecule in a box, at the same cutoff. Structures were converged on r²SCAN+rVV10's own forces, to 0.03 eV/Å unless a doubt says otherwise, by our optimiser, in which a learned potential only chooses the next point. Each energy is then a single point with a search for lower electronic states, magnetic ones included. The values in HSE06-D3(BJ), optB88-vdW, rev-vdW-DF2 and ωB97M-V are such single points on r²SCAN+rVV10's structures, and not those methods' own minima or saddles.", "search_for_poses": "Poses of the whole molecule were proposed by the learned potential PET-MAD-S 1.6.0 and another learned potential, from 240 starts and by brief heating. DFT relaxed 7 of the lowest. The bound state is the lowest that stayed whole, of those and of the reactions' own starts, and a lower one may exist.", "search_for_reactions": "The sorts of reaction were chosen by rule, from the molecule's groups and the face's sites. Each was searched with the potential PET-MAD (PET-MAD-S 1.6, learned from r²SCAN without spin), with D3(BJ) added, from many docked starts at a few sites of each kind and from the lowest poses, by climbing from half-made bonds and by driving them. A second search with a learned potential proposed further paths. DFT followed the likeliest paths of the likeliest sorts, going by their tops and by how firmly their products are held. A product is its own path's, and a lower one may lie at another site. A saddle has a negative curvature in DFT, and was followed down on both sides. No barrier was searched for between the gas, the bound state and a path's own start. A lower path, or another reaction altogether, may exist.", "warnings": "The optimiser's points go through the program's interface for dynamics, which can warn of a trajectory's energy whenever the search jumps to an unrelated structure. A real change of electronic state at a given structure shows against its single point, and is then listed as a doubt.", "states": "All of these are r²SCAN+rVV10's, unless a key names another method. An atom's number is its place in the cell, and a bonded neighbour is any atom within about 1.3 times the sum of the covalent radii, which at a saddle can be a mere contact. Energies count from the surface before the step, with any arriving gas far away. An imaginary wavenumber is from DFT's curvature along a direction that the optimiser's model gave, so its size is a lower limit. A slab's gap and edges are those of the whole thin slab at its k-points, surface states and underside included, so they aren't the material's own. Where a molecule has no bound empty level, its LUMO is a state of its box. The dipole is the whole cell's, and is positive where its positive end is on top. Lists of vibrations hold the other atoms still, and so can give a smaller imaginary one. Positions are those of the molecule and the atoms that hold it, with the vacuum along +z."}, "known_errors": ["This method's transition states missed our check against measurements: r²SCAN+rVV10 put 18 of 19, mostly of small molecules on silicon and metals, lower against the gas than experiments do, and was off by 0.38 eV on average (76% of their mean size, or 3.7 decades in a rate at 250 °C), and rev-vdW-DF2 by 0.30 eV (59%). A second check judged r²SCAN+rVV10's mean errors by pass marks that we fixed beforehand. Its measurements are mostly of small molecules, and its desorptions mostly of weakly bound ones, near 200 K. The 55 free-energy barriers to desorption from metals were 22% off, mostly too high, which passes, but is no better than guessing one value for all (rev-vdW-DF2 was 30% off, mostly too low, and misses). Without Au and Ag r²SCAN+rVV10's error is 32%, which would miss. The 31 on bare oxides and graphite were 18% off, which passes (rev-vdW-DF2 was 29% off, and misses). The 20 prefactors of desorption were 1.5 decades off, mostly too high, which only just passes, but is no better than guessing one value for all. The 16 free-energy barriers to a first reaction on metals were 26% off, mostly too low, which misses (rev-vdW-DF2 was 26% off, mostly too low, and misses). The 14 free-energy barriers to a layer's decomposition on metals were 51% off, mostly too high, which misses, and is no better than guessing one value for all (rev-vdW-DF2 was 50% off, and misses). The worst was four times too high, in a perfect layer that left its fragments no free site, and 3 more layers gave no value. The 10 chances that a precursor reacts at a collision were 4.2 decades off, too high in 8, which misses, and is no better than guessing one value for all (rev-vdW-DF2 was 4.0 decades off, too high in 8, and misses). About half of those references are our estimates from the dose that saturates a face, whereas the calculation is for its best site. The 12 chances that H₂ or CH₄ reacts at a collision with a metal were 1.6 decades off, too high in 12, which passes (rev-vdW-DF2 was 1.0 decades off, too high in 10, and passes). The 43 full layers' densities were 27% off, which misses. On metals the outcome was right for 42 of 43 molecules that react on heating, and 18 of 27 that leave whole, which misses. Another 5 of its slowest cases hadn't ended. No rate was checked for a precursor of Mo, Ru or Hf, on a native oxide, or for any precursor on a layer.", "In r²SCAN+rVV10, 39 bound states moved by 0.02 eV on average (1% of the binding), and by 0.2 eV at most. The tops of 34 fastest reactions moved by 0.11 eV (11% of the barrier): four were lower by 0.1 to 0.5 eV, and three were higher, the worst by 0.8 and 1.2 eV. Once a slower reaction's top fell by 0.5 eV, which made it the fastest. Both searches share their potentials and their rules for sites, so they can miss the same path.", "Outside the rates, energies are electronic ones, extrapolated to no smearing, with no zero-point, thermal or entropy terms and no spin–orbit coupling. They hold for this slab and coverage, and the slab's size wasn't varied for this case.", "The face is one ideal slab, without steps, defects or impurities other than any that its description names, and it carries one such molecule in each cell.", "These are calculated steps on ideal slabs, and no forecast of whether or where a film grows, even where the methods agree. A rule that we built on such steps called 22 of 50 published cases of selective deposition rightly (44%), where always saying “no selectivity” gets 25.", "The Si₃N₄ slab isn't in its lowest form. The values here count from the slab as it was prepared, unless they say otherwise."], "doubts": ["This is one patch of 1.2 nm² of one glass, whose sites differ from each other and from other patches'. Its top has tetrahedra that share an edge, which may be unusually reactive."], "binding": {"value": {"quantity": "adsorption energy, which is negative where it binds. With its sign turned it's the barrier to desorption, if none lies in the way of adsorption", "eV": {"r²SCAN+rVV10": -0.87, "HSE06-D3(BJ)": -0.99, "optB88-vdW": -0.96, "rev-vdW-DF2": -0.76, "ωB97M-V": -0.96}, "agreement": "The slab's 5 methods with dispersion agree on the sign, and span 0.23 eV, or 26% of r²SCAN+rVV10's value."}, "relaxed_poses_above_the_lowest_in_r²SCAN+rVV10_eV": "0.00, 0.02, 0.02, 0.09, 0.11, 0.12, 1.88. These are the relaxations' own energies, before any search for a lower magnetic state.", "held_by": "1 dihydrogen bond between its H and the face's H", "shortest_distances_Å": {"its H to the face's H": 1.98}, "states": {"the surface alone": {"bonded_neighbours_Å": {"H95": "N94 1.01"}, "bader_charges_e": {"H95": 0.39}, "gap_eV": {"r²SCAN+rVV10": 3.77, "HSE06-D3(BJ)": 4.4}, "band_edges_from_the_vacuum_eV": {"r²SCAN+rVV10": {"highest_filled": -4.53, "lowest_empty": -0.76}, "HSE06-D3(BJ)": {"highest_filled": -5.15, "lowest_empty": -0.75}}, "dipole_e_Å": 0.48}, "the free molecule": {"bonded_neighbours_Å": {"Mo106": "H127 1.68, H128 1.68, 10 C at 2.23 to 2.34", "H128": "Mo106 1.68"}, "bader_charges_e": {"Mo106": 1.34, "H128": -0.27}, "homo_lumo_gap_eV": {"r²SCAN+rVV10": 3.4, "HSE06-D3(BJ)": 3.9}}, "the bound molecule": {"bonded_neighbours_Å": {"H95": "N94 1.01", "Mo106": "H127 1.69, H128 1.69, 10 C at 2.24 to 2.36", "H128": "Mo106 1.69"}, "bader_charges_e": {"H95": 0.42, "Mo106": 1.34, "H128": -0.29, "sum over the atoms from the gas": 0.03}, "gap_eV": {"r²SCAN+rVV10": 3.23, "HSE06-D3(BJ)": 3.82}, "dipole_e_Å": 0.63}}, "vibrations": {"method": "r²SCAN+rVV10, harmonic, with imaginary wavenumbers written as negative", "moving_atoms": "C10H12Mo", "zero_point_energy_less_the_reactants_eV": 0.03, "wavenumbers_per_cm": [3250, 3249, 3240, 3237, 3235, 3233, 3226, 3222, 3215, 3196, 1909, 1888, 1450, 1448, 1443, 1439, 1391, 1385, 1374, 1364, 1279, 1275, 1124, 1123, 1088, 1083, 1074, 1064, 1025, 1017, 1012, 1008, 977, 946, 928, 900, 875, 867, 866, 851, 848, 844, 827, 818, 815, 804, 789, 768, 746, 632, 616, 613, 606, 593, 418, 415, 373, 344, 317, 305, 165, 137, 87, 69, 64, 46, 39, 34, 19]}, "positions_Å": "N94 6.85 13.65 13.83; H95 6.04 13.68 14.43; Mo106 4.65 14.26 16.94; C107 6.24 15.82 16.40; C108 5.06 16.26 15.76; C109 4.08 16.51 16.75; C110 4.64 16.24 18.03; C111 5.99 15.82 17.81; H112 7.18 15.58 15.92; H113 4.92 16.37 14.69; H114 3.07 16.83 16.57; H115 4.16 16.40 18.98; H116 6.71 15.58 18.58; C117 4.39 12.74 18.62; C118 3.65 12.22 17.52; C119 4.54 11.97 16.45; C120 5.85 12.32 16.86; C121 5.76 12.79 18.21; H122 4.00 12.99 19.59; H123 2.59 12.06 17.51; H124 4.25 11.58 15.48; H125 6.75 12.22 16.26; H126 6.60 13.10 18.82; H127 2.98 14.41 16.90; H128 4.29 14.04 15.30"}, "reactions": [{"sort": "exchange of its C₅H₅ with the face's N–H", "equation": "N–H* + MoCp₂H₂ → N–MoH₂(C₅H₅)* + CpH", "reacting_bonds": {"where_the_path's_search_began": "at an NH₂ bonded to one Si, with that group's own hydrogen", "bonds_to_form": ["H102–C117", "Mo106–N100"], "bonds_to_break": ["N100–H102"], "bonds_free_to_break_or_stay": ["Mo106–C117", "Mo106–C118", "Mo106–C119", "Mo106–C120", "Mo106–C121"]}, "outcome": "Two saddles were found on the path. The product has a lower form, which a learned potential found and DFT relaxed, and the way to it wasn't calculated.", "values": [{"quantity": "barrier, from the bound molecule to the highest saddle", "eV": {"r²SCAN+rVV10": 2.27, "HSE06-D3(BJ)": 2.42, "optB88-vdW": 2.08, "rev-vdW-DF2": 2.12, "ωB97M-V": 2.75}, "agreement": "The slab's 5 methods with dispersion span 0.67 eV, or 30% of r²SCAN+rVV10's value."}, {"quantity": "energy of the highest saddle, from the reactants apart", "eV": {"r²SCAN+rVV10": 1.4, "HSE06-D3(BJ)": 1.42, "optB88-vdW": 1.12, "rev-vdW-DF2": 1.36, "ωB97M-V": 1.79}, "agreement": "The slab's 5 methods with dispersion agree on the sign, and span 0.67 eV, or 48% of r²SCAN+rVV10's value."}, {"quantity": "reaction energy with all the products on the surface, from the reactants apart", "eV": {"r²SCAN+rVV10": 0.56, "HSE06-D3(BJ)": 0.56, "optB88-vdW": 0.27, "rev-vdW-DF2": 0.57, "ωB97M-V": 0.79}, "agreement": "The slab's 5 methods with dispersion agree on the sign, and span 0.52 eV, or 93% of r²SCAN+rVV10's value."}, {"quantity": "reaction energy with the by-product in the gas, from the reactants apart", "eV": {"r²SCAN+rVV10": 1.8, "HSE06-D3(BJ)": 1.7, "optB88-vdW": 1.5, "rev-vdW-DF2": 1.73, "ωB97M-V": 1.82}, "agreement": "The slab's 5 methods with dispersion agree on the sign, and span 0.32 eV, or 18% of r²SCAN+rVV10's value."}, {"quantity": "the same, with the product in its settled form", "eV": {"r²SCAN+rVV10": 1.36, "HSE06-D3(BJ)": 1.21, "optB88-vdW": 1.15, "rev-vdW-DF2": 1.35, "ωB97M-V": 1.31}, "agreement": "The slab's 5 methods with dispersion agree on the sign, and span 0.21 eV, or 15% of r²SCAN+rVV10's value."}, {"quantity": "desorption energy of the by-product, which includes the surface's relaxation afterwards, with no barrier searched for", "eV": {"r²SCAN+rVV10": 1.24, "HSE06-D3(BJ)": 1.14, "optB88-vdW": 1.24, "rev-vdW-DF2": 1.16, "ωB97M-V": 1.03}, "agreement": "The slab's 5 methods with dispersion agree on the sign, and span 0.21 eV, or 17% of r²SCAN+rVV10's value."}], "states": [{"state": "the path's start", "is": "a minimum", "energy_eV": -0.82, "lengths_Å": {"H102–C117": 3.02, "Mo106–N100": 4.01, "N100–H102": 1.01, "Mo106–C117": 2.35, "Mo106–C118": 2.34, "Mo106–C119": 2.27, "Mo106–C120": 2.24, "Mo106–C121": 2.29}, "bonded_neighbours_Å": {"N100": "H101 1.01, H102 1.01, Si64 1.71", "H102": "N100 1.01", "Mo106": "H128 1.68, H127 1.69, 10 C at 2.23 to 2.35", "C117": "H122 1.08, C118 1.42, C121 1.42, Mo106 2.35", "C118": "H123 1.08, C117 1.42, C119 1.42, Mo106 2.34", "C119": "H124 1.08, C118 1.42, C120 1.43, Mo106 2.27", "C120": "H125 1.08, C119 1.43, C121 1.43, Mo106 2.24", "C121": "H126 1.08, C117 1.42, C120 1.43, Mo106 2.29"}, "bader_charges_e": {"N100": -1.61, "H102": 0.41, "Mo106": 1.35, "C117": -0.11, "C118": -0.11, "C119": -0.15, "C120": -0.16, "C121": -0.16, "sum over the atoms from the gas": 0.02}, "gap_eV": {"r²SCAN+rVV10": 3.24, "HSE06-D3(BJ)": 3.84}, "dipole_e_Å": 0.81}, {"state": "saddle 1", "is": "a saddle", "energy_eV": 0.79, "lengths_Å": {"H102–C117": 2.48, "Mo106–N100": 2.73, "N100–H102": 1.01, "Mo106–C117": 2.92, "Mo106–C118": 2.35, "Mo106–C119": 2.21, "Mo106–C120": 2.43, "Mo106–C121": 2.98}, "angles_deg": {"N100–H102–C117": 109, "Mo106–C117–H102": 63, "H102–N100–Mo106": 87, "C117–Mo106–N100": 63, "C118–Mo106–N100": 89, "C119–Mo106–N100": 113, "C120–Mo106–N100": 91, "C121–Mo106–N100": 65}, "imaginary_wavenumber_per_cm": 95, "bonded_neighbours_Å": {"N100": "H101 1.01, H102 1.01, Si64 1.77", "H102": "N100 1.01", "Mo106": "H128 1.66, H127 1.71, 8 C at 2.21 to 2.43", "C117": "H122 1.08, C121 1.37, C118 1.45", "C118": "H123 1.08, C119 1.44, C117 1.45, Mo106 2.35", "C119": "H124 1.08, C120 1.42, C118 1.44, Mo106 2.21", "C120": "H125 1.08, C119 1.42, C121 1.45, Mo106 2.43", "C121": "H126 1.08, C117 1.37, C120 1.45"}, "bader_charges_e": {"N100": -1.53, "H102": 0.39, "Mo106": 1.42, "C117": -0.07, "C118": -0.18, "C119": -0.14, "C120": -0.16, "C121": -0.09}, "gap_eV": {"r²SCAN+rVV10": 2.04, "HSE06-D3(BJ)": 2.9}, "dipole_e_Å": 0.35}, {"state": "intermediate 1", "is": "a minimum", "energy_eV": 0.68, "lengths_Å": {"H102–C117": 2.28, "Mo106–N100": 2.35, "N100–H102": 1.03, "Mo106–C117": 3.16, "Mo106–C118": 2.42, "Mo106–C119": 2.19, "Mo106–C120": 2.49, "Mo106–C121": 3.2}}, {"state": "saddle 2", "is": "a saddle", "energy_eV": 1.4, "lengths_Å": {"H102–C117": 1.33, "Mo106–N100": 2.17, "N100–H102": 1.36, "Mo106–C117": 3.07, "Mo106–C118": 2.3, "Mo106–C119": 2.19, "Mo106–C120": 2.7, "Mo106–C121": 3.25}, "angles_deg": {"N100–H102–C117": 151, "Mo106–C117–H102": 58, "H102–N100–Mo106": 92, "C117–Mo106–N100": 57, "C118–Mo106–N100": 78, "C119–Mo106–N100": 107, "C120–Mo106–N100": 91, "C121–Mo106–N100": 67}, "imaginary_wavenumber_per_cm": 1187, "bonded_neighbours_Å": {"N100": "H101 1.03, Si64 1.77, Mo106 2.17", "H102": "C117 1.33", "Mo106": "H128 1.66, H127 1.69, N100 2.17, 8 C at 2.19 to 2.70", "C117": "H122 1.09, H102 1.33, C121 1.42, C118 1.50", "C118": "H123 1.08, C119 1.45, C117 1.50, Mo106 2.30", "C119": "H124 1.08, C120 1.44, C118 1.45, Mo106 2.19", "C120": "H125 1.08, C121 1.39, C119 1.44, Mo106 2.70", "C121": "H126 1.08, C120 1.39, C117 1.42"}, "bader_charges_e": {"N100": -1.56, "H102": 0.3, "Mo106": 1.51, "C117": -0.15, "C118": -0.2, "C119": -0.15, "C120": -0.14, "C121": -0.05}, "gap_eV": {"r²SCAN+rVV10": 1.83, "HSE06-D3(BJ)": 2.72}, "dipole_e_Å": 0.49}, {"state": "the path's end", "is": "a minimum", "energy_eV": 0.56, "lengths_Å": {"H102–C117": 1.09, "Mo106–N100": 2.05, "N100–H102": 2.62, "Mo106–C117": 3.17, "Mo106–C118": 2.22, "Mo106–C119": 2.16, "Mo106–C120": 2.84, "Mo106–C121": 3.31}, "bonded_neighbours_Å": {"N100": "H101 1.02, Si64 1.73, Mo106 2.05", "H102": "C117 1.09", "Mo106": "H128 1.66, H127 1.68, N100 2.05, C119 2.16, C118 2.22, C107 2.32, C108 2.33, C111 2.34, C109 2.36, C110 2.39", "C117": "H102 1.09, H122 1.10, C121 1.50, C118 1.52", "C118": "H123 1.08, C119 1.46, C117 1.52, Mo106 2.22", "C119": "H124 1.08, C118 1.46, C120 1.47, Mo106 2.16", "C120": "H125 1.08, C121 1.35, C119 1.47", "C121": "H126 1.08, C120 1.35, C117 1.50"}, "bader_charges_e": {"N100": -1.63, "H102": 0.01, "Mo106": 1.61, "C117": 0.05, "C118": -0.19, "C119": -0.19, "C120": -0.09, "C121": -0.05}, "gap_eV": {"r²SCAN+rVV10": 1.9, "HSE06-D3(BJ)": 2.78}, "dipole_e_Å": 0.64}, {"state": "the surface after the step", "is": "a minimum", "lengths_Å": {"Mo106–N100": 1.91}, "bonded_neighbours_Å": {"N100": "H101 1.04, Si64 1.75, Mo106 1.91", "Mo106": "H128 1.68, H127 1.68, N100 1.91, C111 2.17, C110 2.22, C107 2.25, C109 2.37, C108 2.40"}, "bader_charges_e": {"N100": -1.62, "Mo106": 1.44}, "gap_eV": {"r²SCAN+rVV10": 2.25, "HSE06-D3(BJ)": 3.32}, "band_edges_from_the_vacuum_eV": {"r²SCAN+rVV10": {"highest_filled": -4.19, "lowest_empty": -1.94}, "HSE06-D3(BJ)": {"highest_filled": -4.79, "lowest_empty": -1.48}}, "dipole_e_Å": 0.33}, {"state": "the leaving gas", "is": "a molecule of C₅H₆", "lengths_Å": {"H102–C117": 1.1}, "bonded_neighbours_Å": {"H102": "C117 1.10", "C117": "H122 1.10, H102 1.10, C118 1.50, C121 1.50", "C118": "H123 1.08, C119 1.35, C117 1.50", "C119": "H124 1.08, C118 1.35, C120 1.46", "C120": "H125 1.08, C121 1.35, C119 1.46", "C121": "H126 1.08, C120 1.35, C117 1.50"}, "bader_charges_e": {"H102": 0.03, "C117": 0.02, "C118": -0.05, "C119": -0.04, "C120": -0.04, "C121": -0.05}, "homo_lumo_gap_eV": {"r²SCAN+rVV10": 4.15, "HSE06-D3(BJ)": 5.0}}, {"state": "the settled product", "bonded_neighbours_Å": {"N100": "H101 1.02, Si64 1.70, Mo106 2.02", "Mo106": "H128 1.67, H127 1.70, N100 2.02, N67 2.45, C111 2.18, C107 2.20, C110 2.29, C108 2.32, C109 2.38"}, "bader_charges_e": {"N100": -1.69, "Mo106": 1.51}, "gap_eV": {"r²SCAN+rVV10": 1.75, "HSE06-D3(BJ)": 2.81}, "dipole_e_Å": 0.12}], "vibrations_at_its_top": {"method": "r²SCAN+rVV10, harmonic, with imaginary wavenumbers written as negative", "moving_atoms": "C10H14MoN", "zero_point_energy_less_the_reactants_eV": -0.1, "wavenumbers_per_cm": [3378, 3246, 3233, 3221, 3203, 3190, 3188, 3184, 3169, 3155, 3125, 1971, 1903, 1529, 1466, 1463, 1443, 1438, 1394, 1385, 1378, 1332, 1296, 1288, 1255, 1132, 1105, 1093, 1083, 1079, 1077, 1049, 1041, 1015, 1008, 981, 978, 947, 941, 925, 888, 885, 863, 852, 848, 843, 839, 834, 815, 795, 783, 772, 744, 718, 679, 653, 649, 642, 611, 604, 499, 433, 387, 382, 342, 321, 287, 185, 180, 134, 120, 104, 93, 86, 54, 44, 23, -1191]}, "positions_Å": {"saddle 2": "Si64 7.89 7.49 12.56; N100 7.09 7.35 14.13; H101 6.44 6.57 14.03; H102 8.23 6.85 14.68; Mo106 6.53 8.35 15.97; C107 5.08 8.05 17.73; C108 4.85 9.36 17.25; C109 4.37 9.27 15.91; C110 4.26 7.90 15.56; C111 4.73 7.15 16.67; H112 5.44 7.79 18.71; H113 4.99 10.27 17.80; H114 4.07 10.09 15.27; H115 3.91 7.50 14.62; H116 4.81 6.07 16.71; C117 9.20 6.89 15.60; C118 8.81 8.21 16.20; C119 8.11 7.96 17.43; C120 7.87 6.54 17.45; C121 8.62 5.92 16.46; H122 10.11 6.71 15.05; H123 9.37 9.12 15.99; H124 8.08 8.59 18.31; H125 7.29 6.02 18.20; H126 8.66 4.85 16.29; H127 6.53 9.71 14.95; H128 6.94 9.81 16.64", "the surface after the step": "Si64 7.91 7.50 12.53; N100 7.09 7.42 14.07; H101 7.75 6.89 14.68; Mo106 5.89 7.60 15.56; C107 4.95 6.25 17.10; C108 4.92 7.52 17.75; C109 4.16 8.40 16.97; C110 3.69 7.70 15.81; C111 4.15 6.34 15.91; H112 5.45 5.37 17.48; H113 5.45 7.78 18.65; H114 4.00 9.45 17.17; H115 3.05 8.10 15.04; H116 3.91 5.55 15.21; H127 5.81 9.28 15.55; H128 6.98 8.00 16.77"}}, {"sort": "exchange of its H with the face's N–H", "equation": "N–H* + MoCp₂H₂ → N–MoH(C₅H₅)₂* + H₂", "reacting_bonds": {"where_the_path's_search_began": "at an NH₂ bonded to one Si, with that group's own hydrogen, from a start that also touches an NH bonded to two Si", "bonds_to_form": ["H102–H128", "Mo106–N100"], "bonds_to_break": ["N100–H102", "Mo106–H128"], "pairs_that_the_search_drew_together": ["Mo106–N65"]}, "outcome": "Three saddles were found on the path. DFT relaxed another start at this site to a minimum with the by-product still adsorbed, and that gives the products on the surface. No way to it was joined. The by-product was then taken away and the rest relaxed by DFT, with no saddle for its leaving searched for.", "values": [{"quantity": "barrier, from the bound molecule to the highest saddle", "eV": {"r²SCAN+rVV10": 2.69, "HSE06-D3(BJ)": 2.81, "optB88-vdW": 2.54, "rev-vdW-DF2": 2.59, "ωB97M-V": 2.99}, "agreement": "The slab's 5 methods with dispersion span 0.45 eV, or 17% of r²SCAN+rVV10's value."}, {"quantity": "energy of the highest saddle, from the reactants apart", "eV": {"r²SCAN+rVV10": 1.82, "HSE06-D3(BJ)": 1.82, "optB88-vdW": 1.58, "rev-vdW-DF2": 1.83, "ωB97M-V": 2.03}, "agreement": "The slab's 5 methods with dispersion agree on the sign, and span 0.45 eV, or 25% of r²SCAN+rVV10's value."}, {"quantity": "reaction energy with all the products on the surface, from the reactants apart", "eV": {"r²SCAN+rVV10": -0.07, "HSE06-D3(BJ)": -0.13, "optB88-vdW": -0.39, "rev-vdW-DF2": -0.1, "ωB97M-V": -0.14}, "agreement": "The slab's 5 methods with dispersion agree on the sign, and span 0.32 eV, about a value near zero."}, {"quantity": "reaction energy with the by-product in the gas, from the reactants apart", "eV": {"r²SCAN+rVV10": -0.03, "HSE06-D3(BJ)": -0.06, "optB88-vdW": -0.32, "rev-vdW-DF2": -0.05, "ωB97M-V": -0.08}, "agreement": "The slab's 5 methods with dispersion agree on the sign, and span 0.29 eV."}, {"quantity": "desorption energy of the by-product, which includes the surface's relaxation afterwards, with no barrier searched for", "eV": {"r²SCAN+rVV10": 0.04, "HSE06-D3(BJ)": 0.07, "optB88-vdW": 0.07, "rev-vdW-DF2": 0.05, "ωB97M-V": 0.06}, "agreement": "The slab's 5 methods with dispersion agree on the sign, and span 0.03 eV, about a value near zero."}], "states": [{"state": "saddle 2", "is": "a saddle", "energy_eV": 1.82, "lengths_Å": {"H102–H128": 0.98, "Mo106–N100": 2.21, "N100–H102": 1.37, "Mo106–H128": 1.85, "Mo106–N65": 4.04}, "angles_deg": {"N100–H102–H128": 151, "Mo106–H128–H102": 79, "H102–N100–Mo106": 59, "H128–Mo106–N100": 67}, "imaginary_wavenumber_per_cm": 1012, "bonded_neighbours_Å": {"N65": "H89 1.01, Si64 1.69, Si47 1.71", "N100": "H101 1.02, Si64 1.73, Mo106 2.21", "H102": "H128 0.98, Mo106 1.92", "Mo106": "H127 1.68, H128 1.85, H102 1.92, 8 C at 2.21 to 2.51, N100 2.21", "H128": "H102 0.98, Mo106 1.85"}, "bader_charges_e": {"N65": -2.04, "N100": -1.61, "H102": 0.3, "Mo106": 1.51, "H128": -0.31}, "gap_eV": {"r²SCAN+rVV10": 1.9, "HSE06-D3(BJ)": 2.81}, "dipole_e_Å": 0.47, "other_bonds_since_the_reactants": "Mo106–C119 and Mo106–C120 parted"}, {"state": "the products together on the surface", "bonded_neighbours_Å": {"N65": "H89 1.01, Si64 1.71, Si47 1.71", "N100": "H101 1.02, Si64 1.71, Mo106 2.12", "H102": "H128 0.74", "Mo106": "H127 1.68, N100 2.12, 10 C at 2.25 to 2.41", "H128": "H102 0.74"}, "bader_charges_e": {"N65": -2.04, "N100": -1.67, "H102": 0.0, "Mo106": 1.55, "H128": 0.0}, "gap_eV": {"r²SCAN+rVV10": 2.7, "HSE06-D3(BJ)": 3.5}, "dipole_e_Å": 0.82}, {"state": "the product without its by-product", "bonded_neighbours_Å": {"N65": "H89 1.01, Si64 1.71, Si47 1.71", "N100": "H101 1.02, Si64 1.71, Mo106 2.12", "Mo106": "H127 1.68, N100 2.12, 10 C at 2.25 to 2.41"}, "bader_charges_e": {"N65": -2.04, "N100": -1.67, "Mo106": 1.55}, "gap_eV": {"r²SCAN+rVV10": 2.68, "HSE06-D3(BJ)": 3.43}, "dipole_e_Å": 0.83}]}], "rates": {"about": "Rates are by transition-state theory, from each named method's energies on r²SCAN+rVV10's structures, with a value for each temperature. The spread is the range of the methods' logarithms. rev-vdW-DF2 and optB88-vdW are close kin, so their agreement shows little. Gases are ideal, with their translation, rigid rotation, symmetry number and spin. Calculated vibrations are r²SCAN+rVV10's harmonic ones, of the whole molecule and of the surface's light atoms that it engages. A small imaginary one counts as real, and any under 50 cm⁻¹ is raised to that. Estimated vibrations come from a rule of ours, which turns a gas's rigid motions into soft vibrations and is fitted to calculated ones, so their prefactors are only typical ones. On 919 calculated states, most of them outside that fit, it misses the free energy's thermal part by 12% on average (about 13-fold in a rate at 280 °C), and by far more with bulky ligands, so it's shifted to match a like calculated state where there is one. Every site is taken to cover 0.2 nm², to match the calculated one, to ignore its neighbours and to trap each molecule that strikes it while it's empty. Desorption follows from that by detailed balance. “At once” marks a constant over kT/h, about 10¹³ s⁻¹, where this theory fails and no spread is given. A reaction's rate is how fast an unreacted site is converted for good, if that were its only reaction. A product can fall back until its by-product leaves, or until a further step uses it up, which is assumed to take a second. Only the time that a site spends unreacted is counted, so a rate can exceed that step's. The rate includes the wait for a molecule, so it can't exceed the collisions, and methods that all reach that limit may still differ on the barrier. Tunnelling, other conformers and a weakly bound molecule's free gliding are left out, so the spread isn't the whole error. These are single steps on an ideal face, and not rates of growth.", "celsius": [150, 250, 350, 450], "gas_pressure_Pa": 10, "log10_collisions_with_a_site_per_second": [4.2, 4.2, 4.1, 4.1], "the_whole_molecule": {"vibrations": "calculated", "entropy_of_adsorption_J_per_mol_K_at_250_C_and_1_bar": -177, "desorption": {"log10_prefactor_per_second_at_250_C": 17.2, "arrhenius_activation_energy_eV_at_250_C": {"r²SCAN+rVV10": 0.76, "rev-vdW-DF2": 0.65, "optB88-vdW": 0.84, "HSE06-D3(BJ)": 0.88, "ωB97M-V": 0.85}, "log10_rate_constant_per_second": {"r²SCAN+rVV10": [8.2, 9.9, 11.1, 11.9], "rev-vdW-DF2": [9.5, 11.0, 11.9, 12.6], "optB88-vdW": [7.1, 9.1, 10.4, 11.3], "HSE06-D3(BJ)": [6.7, 8.7, 10.1, 11.0], "ωB97M-V": [7.1, 9.1, 10.3, 11.3], "spread": [2.8, 2.3, 1.8, 1.6]}}, "log10_share_of_sites_taken_if_it_did_not_react": {"r²SCAN+rVV10": [-4.0, -5.7, -6.9, -7.8], "rev-vdW-DF2": [-5.2, -6.8, -7.8, -8.5], "optB88-vdW": [-2.9, -4.9, -6.2, -7.2], "HSE06-D3(BJ)": [-2.5, -4.6, -5.9, -6.9], "ωB97M-V": [-2.9, -4.9, -6.2, -7.1], "spread": [2.7, 2.2, 1.9, 1.6]}}, "reactions": [{"equation": "N–H* + MoCp₂H₂ → N–MoH₂(C₅H₅)* + CpH", "vibrations": "calculated", "over_its_transition_state_from_the_bound_molecule": {"log10_prefactor_per_second_at_250_C": 11.7, "arrhenius_activation_energy_eV_at_250_C": {"r²SCAN+rVV10": 2.13, "rev-vdW-DF2": 1.97, "optB88-vdW": 1.94, "HSE06-D3(BJ)": 2.27, "ωB97M-V": 2.6}, "log10_rate_constant_per_second": {"r²SCAN+rVV10": [-13.7, -8.8, -5.5, -3.1], "rev-vdW-DF2": [-11.8, -7.3, -4.3, -2.1], "optB88-vdW": [-11.4, -7.0, -4.0, -1.8], "HSE06-D3(BJ)": [-15.4, -10.2, -6.7, -4.1], "ωB97M-V": [-19.3, -13.4, -9.4, -6.5], "spread": [7.9, 6.4, 5.4, 4.7]}}, "log10_reverse_rate_constant_per_second": {"r²SCAN+rVV10": [4.1, 5.8, 6.9, 7.7], "rev-vdW-DF2": [4.7, 6.3, 7.3, 8.1], "optB88-vdW": [3.9, 5.6, 6.8, 7.6], "HSE06-D3(BJ)": [3.9, 5.6, 6.7, 7.6], "ωB97M-V": [2.2, 4.2, 5.6, 6.6], "spread": [2.5, 2.1, 1.7, 1.5]}, "desorption_of_its_by_product": {"log10_prefactor_per_second_at_250_C": 18.8, "arrhenius_activation_energy_eV_at_250_C": {"r²SCAN+rVV10": 1.08, "rev-vdW-DF2": 1.01, "optB88-vdW": 1.09, "HSE06-D3(BJ)": 0.99, "ωB97M-V": 0.88}, "log10_rate_constant_per_second": {"r²SCAN+rVV10": [5.9, 8.4, 10.0, 11.2], "rev-vdW-DF2": [6.7, 9.1, 10.6, 11.7], "optB88-vdW": [5.9, 8.3, 10.0, 11.2], "HSE06-D3(BJ)": [7.0, 9.3, 10.8, 11.9], "ωB97M-V": [8.3, 10.3, 11.7, 12.6], "spread": [2.4, 2.0, 1.7, 1.4]}}, "log10_chance_that_a_colliding_molecule_reacts_before_it_leaves": {"r²SCAN+rVV10": [-21.8, -18.7, -16.6, -15.0], "rev-vdW-DF2": [-21.3, -18.3, -16.2, -14.7], "optB88-vdW": [-18.5, -16.1, -14.3, -13.1], "HSE06-D3(BJ)": [-22.1, -19.0, -16.8, -15.2], "ωB97M-V": [-26.4, -22.5, -19.7, -17.7], "spread": [7.9, 6.4, 5.4, 4.6]}, "log10_rate_per_site_per_second_if_it_were_the_only_reaction": {"r²SCAN+rVV10": [-17.6, -14.6, -12.5, -10.9], "rev-vdW-DF2": [-17.1, -14.1, -12.1, -10.6], "optB88-vdW": [-14.3, -11.9, -10.2, -9.0], "HSE06-D3(BJ)": [-17.9, -14.8, -12.6, -11.1], "ωB97M-V": [-22.2, -18.3, -15.6, -13.6], "spread": [7.9, 6.4, 5.4, 4.6]}}, {"equation": "N–H* + MoCp₂H₂ → N–MoH(C₅H₅)₂* + H₂", "vibrations": "calculated and estimated", "over_its_transition_state_from_the_bound_molecule": {"log10_prefactor_per_second_at_250_C": 11.7, "log10_rate_constant_per_second": {"r²SCAN+rVV10": [-18.7, -12.9, -8.9, -6.1], "rev-vdW-DF2": [-17.4, -11.9, -8.1, -5.3], "optB88-vdW": [-16.8, -11.4, -7.7, -5.0], "HSE06-D3(BJ)": [-20.1, -14.0, -9.9, -6.9], "ωB97M-V": [-22.3, -15.8, -11.4, -8.2], "spread": [5.5, 4.4, 3.7, 3.2]}}, "log10_rate_per_site_per_second_if_it_were_the_only_reaction": {"r²SCAN+rVV10": [-22.6, -18.6, -15.8, -13.8], "rev-vdW-DF2": [-22.7, -18.6, -15.9, -13.9], "optB88-vdW": [-19.7, -16.3, -13.9, -12.2], "HSE06-D3(BJ)": [-22.6, -18.6, -15.9, -13.8], "ωB97M-V": [-25.2, -20.7, -17.6, -15.3], "spread": [5.5, 4.4, 3.7, 3.1]}}]}, "run_times": ["placing of the adsorbate's starts, by geometry alone: 3 s on 4 vCPUs (AMD EPYC).", "relaxations with a learned potential, and not DFT, 2 runs (128 atoms): 2 to 52 s each on one shared H100.", "anneals by molecular dynamics, and relaxations with a learned potential, and not DFT, 3 runs (117 to 128 atoms): 16 to 63 s each on one shared H100.", "search for poses with the learned potential PET-MAD-S 1.6.0 and D3 (128 atoms): 2,290 s on 16 vCPUs (AMD EPYC).", "r²SCAN+rVV10 relaxation, with the learned potential PET-MAD choosing the steps, 18 runs (105 to 128 atoms): 33 to 303 s each on 16 vCPUs (AMD EPYC, Intel Xeon).", "r²SCAN+rVV10 single point, with a search for lower electronic states, 24 runs (105 to 128 atoms): 37 to 203 s each on 16 vCPUs (AMD EPYC, Intel Xeon).", "r²SCAN+rVV10 relaxation of a molecule in the DFT code, with the learned potential PET-MAD choosing the steps, 4 runs (2 to 23 atoms): 15 to 402 s each on 8 vCPUs (AMD EPYC, Intel Xeon).", "r²SCAN+rVV10 single point of a molecule in the DFT code, with a search for lower electronic states, 3 runs (2 to 23 atoms): 22 to 94 s each on 8 vCPUs (Intel Xeon).", "search for the step's paths with the learned potential PET-MAD and D3(BJ), 2 runs (128 atoms): 5,868 to 8,279 s each on 16 vCPUs (Intel Xeon).", "first guesses at the step's saddles with the learned potential PET-MAD and D3(BJ), 2 runs (128 atoms): 426 to 436 s each on 16 vCPUs (AMD EPYC).", "searches for saddles and their ends with a learned potential, and not DFT, 6 runs (128 atoms): 13 to 471 s each on one shared H100.", "turning groups about their bonds, with no energies, 2 runs: 2 s each on 4 vCPUs (Intel Xeon).", "checks of the proposed structures with the learned potential PET-MAD and D3(BJ), 2 runs (128 atoms): 1,985 to 3,018 s each on 8 vCPUs (Intel Xeon).", "r²SCAN+rVV10 search for saddles and their ends in the DFT code, with the learned potential PET-MAD choosing the steps, 2 runs (128 atoms): 658 to 7,083 s each on 32 vCPUs (AMD EPYC, Intel Xeon).", "r²SCAN+rVV10 search for saddles and their ends in the DFT code, with the learned potential PET-MAD choosing the steps, 2 runs (128 atoms): 635 to 1,344 s each on 16 vCPUs (AMD EPYC, Intel Xeon).", "rev-vdW-DF2 single point, with a search for lower electronic states, 6 runs (105 to 128 atoms): 24 to 238 s each on 16 vCPUs (AMD EPYC, Intel Xeon).", "optB88-vdW single point, with a search for lower electronic states, 6 runs (105 to 128 atoms): 27 to 142 s each on 16 vCPUs (AMD EPYC, Intel Xeon).", "HSE06-D3(BJ) single point, with a search for lower electronic states, 5 runs (117 to 128 atoms): 127 to 327 s each on 16 vCPUs (AMD EPYC, Intel Xeon).", "ωB97M-V single point, with a search for lower electronic states, 5 runs (117 to 128 atoms): 336 to 2,494 s each on 16 vCPUs (AMD EPYC, Intel Xeon).", "rev-vdW-DF2 single point of a molecule in the DFT code, with a search for lower electronic states, 3 runs (2 to 23 atoms): 23 to 65 s each on 8 vCPUs (Intel Xeon).", "optB88-vdW single point of a molecule in the DFT code, with a search for lower electronic states, 3 runs (2 to 23 atoms): 24 to 69 s each on 8 vCPUs (Intel Xeon).", "HSE06-D3(BJ) single point of a molecule in the DFT code, with a search for lower electronic states (23 atoms): 105 s on 16 vCPUs (AMD EPYC).", "ωB97M-V single point of a molecule in the DFT code, with a search for lower electronic states (23 atoms): 113 s on 16 vCPUs (AMD EPYC).", "HSE06-D3(BJ) single point of a molecule in the DFT code, with a search for lower electronic states, 2 runs (2 to 11 atoms): 19 to 31 s each on 8 vCPUs (Intel Xeon).", "ωB97M-V single point of a molecule in the DFT code, with a search for lower electronic states, 2 runs (2 to 11 atoms): 49 to 89 s each on 8 vCPUs (Intel Xeon).", "HSE06-D3(BJ) single point, with a search for lower electronic states (105 atoms): 12 s on one H200.", "ωB97M-V single point, with a search for lower electronic states (105 atoms): 26 s on one H200.", "rev-vdW-DF2 single points on 6 structures in the DFT code, with a search for lower electronic states (128 atoms): 561 s on 16 vCPUs (Intel Xeon).", "optB88-vdW single points on 6 structures in the DFT code, with a search for lower electronic states (128 atoms): 189 s on 16 vCPUs (AMD EPYC).", "HSE06-D3(BJ) single points on 6 structures in the DFT code, with a search for lower electronic states (128 atoms): 812 s on 16 vCPUs (AMD EPYC).", "ωB97M-V single points on 6 structures in the DFT code, with a search for lower electronic states (128 atoms): 3,703 s on 16 vCPUs (AMD EPYC).", "r²SCAN+rVV10 search for saddles and their ends in the DFT code, with the learned potential PET-MAD choosing the steps, 2 runs (128 atoms): 322 to 358 s each on one H100.", "rev-vdW-DF2 single points on 5 structures in the DFT code, with a search for lower electronic states (128 atoms): 209 s on 16 vCPUs (AMD EPYC).", "optB88-vdW single points on 5 structures in the DFT code, with a search for lower electronic states (128 atoms): 278 s on 16 vCPUs (Intel Xeon).", "HSE06-D3(BJ) single points on 5 structures in the DFT code, with a search for lower electronic states (128 atoms): 1,597 s on 16 vCPUs (Intel Xeon).", "ωB97M-V single points on 5 structures in the DFT code, with a search for lower electronic states (128 atoms): 5,157 s on 16 vCPUs (AMD EPYC).", "r²SCAN+rVV10 force constants by finite differences in the DFT code, 21 runs (105 to 128 atoms): 139 to 1,707 s each on 16 vCPUs (AMD EPYC, Intel Xeon).", "r²SCAN+rVV10 force constants by finite differences in the DFT code, 3 runs (2 to 23 atoms): 20 to 1,027 s each on 8 vCPUs (AMD EPYC, Intel Xeon)."]}